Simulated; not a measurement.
{"series": "On fluorinated α-Al₂O₃(0001), with 10.2 F per nm², one Al atom takes 3 of an anionic ligand in exchange for the surface's halide", "what_changes": "the ligand", "about": "These values are gathered from the members' own records, and the series may have further members that aren't given here. A pair of members is compared in the methods that have both. The methods disagree on it if two put it in opposite orders, each by more than any stated margin, and it's otherwise too close to tell if one is within that margin. Signs are counted likewise. A percentage is null where the mean size is within the margin. Agreement between methods doesn't show that they're right.", "quantities": [{"quantity": "the energy to take up the last ligand from its acid, in eV", "methods_and_checks": ["A model of a step in thermal atomic layer etching. Materials and reagents are varied systematically, so this pair needn't be a known or workable etch. Each value is the energy of its equation's right side less the left, so a large positive one is a very unfavourable step. What isn't in square brackets is a gas. Each gas is the one written molecule, though some would condense or form dimers, as those of Al and Ga do strongly. Plane-wave PAW DFT, with no zero-point terms. Learned potentials proposed the structures, r²SCAN+rVV10 converged them, and any other method is a single point on those. RPBE has no dispersion term, so can put a state that dispersion binds, as it does a large adsorbed molecule, far too high. This sort missed our check against the temperatures at which chlorosilanes and TiCl₄ begin to etch fluoride powders, which tests only an order. Over 17 cases, the energy of an atom's whole removal from one flat face in r²SCAN+rVV10 put 28 of 38 like pairs (74%) in the measured order, where the mark was 75% and chance gives 50%. Those cases rest on seven slabs, and no other ligand or sort of surface was tested. With two or more ligands on the atom, one search alone can miss a far lower form. "], "members": [{"member": "Br", "note": "[Al with 2 Br] + HBr → [Al with 3 Br] + HF. It starts from a rebuilt surface, 0.97 eV below the prepared one in r²SCAN+rVV10, in which the Al atom has moved 5.5 Å and has 3 F and 3 O as neighbours. With 3 Br, 1 of the surface's own F has gone to a new site, and that state's energy includes this, on which the methods can differ much. With 3 Br, a ligand is mainly bonded to a neighbouring Al atom. By a learned potential, the surface with 3 Br on its Al atom and 3 F fewer is metastable by about 0.3 eV. Its own record lists a doubt.", "r²SCAN+rVV10": 0.71, "HSE06-D3(BJ)": 0.44, "rev-vdW-DF2": 0.64, "RPBE": 0.69, "ωB97M-V": 0.63}, {"member": "CF₃COO", "note": "[Al with 2 CF₃COO] + CF₃COOH → [Al with 3 CF₃COO] + HF. It starts from a rebuilt surface, 0.97 eV below the prepared one in r²SCAN+rVV10, in which the Al atom has moved 5.5 Å and has 3 F and 3 O as neighbours. Its own record lists a doubt.", "r²SCAN+rVV10": 0.12, "HSE06-D3(BJ)": 0.23, "rev-vdW-DF2": 0.26, "RPBE": 0.99, "ωB97M-V": 0.07}, {"member": "CH₃", "note": "[Al with 2 CH₃] + CH₄ → [Al with 3 CH₃] + HF. It starts from a rebuilt surface, 0.97 eV below the prepared one in r²SCAN+rVV10, in which the Al atom has moved 5.5 Å and has 3 F and 3 O as neighbours. With 2 CH₃, the Al atom has moved 2.2 Å from its place in the rebuilt surface. With 3 CH₃, the Al atom has moved 2.1 Å from its place in the rebuilt surface. By a learned potential, the surface with 3 CH₃ on its Al atom and 3 F fewer is metastable by about 1.8 eV. Its own record lists a doubt.", "r²SCAN+rVV10": 2.4, "HSE06-D3(BJ)": 2.2, "rev-vdW-DF2": 2.28, "RPBE": 2.36, "ωB97M-V": 2.34}, {"member": "CH₃COO", "note": "[Al with 2 CH₃COO] + CH₃COOH → [Al with 3 CH₃COO] + HF. It starts from a rebuilt surface, 0.97 eV below the prepared one in r²SCAN+rVV10, in which the Al atom has moved 5.5 Å and has 3 F and 3 O as neighbours. With 3 CH₃COO, 1 of the surface's own F has gone to a new site, and that state's energy includes this, on which the methods can differ much. Its own record lists a doubt.", "r²SCAN+rVV10": 0.13, "HSE06-D3(BJ)": 0.13, "rev-vdW-DF2": 0.2, "RPBE": 0.78, "ωB97M-V": 0.07}, {"member": "Cl", "note": "[Al with 2 Cl] + HCl → [Al with 3 Cl] + HF. It starts from a rebuilt surface, 0.97 eV below the prepared one in r²SCAN+rVV10, in which the Al atom has moved 5.5 Å and has 3 F and 3 O as neighbours. With 3 Cl, 1 of the surface's own F has gone to a new site, and that state's energy includes this, on which the methods can differ much. By a learned potential, the surface with 3 Cl on its Al atom and 3 F fewer is metastable by about 0.3 eV. Its own record lists a doubt.", "r²SCAN+rVV10": 0.68, "HSE06-D3(BJ)": 0.48, "rev-vdW-DF2": 0.59, "RPBE": 0.55, "ωB97M-V": 0.64}, {"member": "C₂H₅", "note": "[Al with 2 C₂H₅] + C₂H₆ → [Al with 3 C₂H₅] + HF. It starts from a rebuilt surface, 0.97 eV below the prepared one in r²SCAN+rVV10, in which the Al atom has moved 5.5 Å and has 3 F and 3 O as neighbours. With 2 C₂H₅, the Al atom has moved 2.1 Å from its place in the rebuilt surface. With 3 C₂H₅, the Al atom has moved 2.2 Å from its place in the rebuilt surface. By a learned potential, the surface with 3 C₂H₅ on its Al atom and 3 F fewer is metastable by about 1.8 eV. Its own record lists a doubt.", "r²SCAN+rVV10": 2.5, "HSE06-D3(BJ)": 2.29, "rev-vdW-DF2": 2.36, "RPBE": 2.74, "ωB97M-V": 2.4}, {"member": "H", "note": "One of its states wasn't found as a sound minimum, though it may have one."}, {"member": "HCOO", "note": "[Al with 2 HCOO] + HCOOH → [Al with 3 HCOO] + HF. It starts from a rebuilt surface, 0.97 eV below the prepared one in r²SCAN+rVV10, in which the Al atom has moved 5.5 Å and has 3 F and 3 O as neighbours. Its own record lists a doubt.", "r²SCAN+rVV10": 0.28, "HSE06-D3(BJ)": 0.35, "rev-vdW-DF2": 0.39, "RPBE": 0.93, "ωB97M-V": 0.24}, {"member": "I", "note": "[Al with 2 I] + HI → [Al with 3 I] + HF. It starts from a rebuilt surface, 0.97 eV below the prepared one in r²SCAN+rVV10, in which the Al atom has moved 5.5 Å and has 3 F and 3 O as neighbours. With 3 I, 1 of the surface's own F has gone to a new site, and that state's energy includes this, on which the methods can differ much. With 3 I, a ligand is mainly bonded to a neighbouring Al atom. By a learned potential, the surface with 3 I on its Al atom and 3 F fewer is metastable by about 0.4 eV. Its own record lists a doubt.", "r²SCAN+rVV10": 0.92, "HSE06-D3(BJ)": 0.57, "rev-vdW-DF2": 0.84, "RPBE": 0.92, "ωB97M-V": 0.82}, {"member": "Me₂amd", "note": "[Al with 2 Me₂amd] + H(Me₂amd) → [Al with 3 Me₂amd] + HF. It starts from a rebuilt surface, 0.97 eV below the prepared one in r²SCAN+rVV10, in which the Al atom has moved 5.5 Å and has 3 F and 3 O as neighbours. Me₂amd is N,N'-dimethylacetamidinate. By a learned potential, the surface with 3 Me₂amd on its Al atom and 3 F fewer is metastable by about 0.5 eV. Its own record lists a doubt.", "r²SCAN+rVV10": 1.23, "HSE06-D3(BJ)": 1.14, "rev-vdW-DF2": 1.24, "RPBE": 2.59, "ωB97M-V": 1.12}, {"member": "NH₂", "note": "[Al with 2 NH₂] + NH₃ → [Al with 3 NH₂] + HF. It starts from a rebuilt surface, 0.97 eV below the prepared one in r²SCAN+rVV10, in which the Al atom has moved 5.5 Å and has 3 F and 3 O as neighbours. Its own record lists a doubt.", "r²SCAN+rVV10": 0.92, "HSE06-D3(BJ)": 0.77, "rev-vdW-DF2": 0.84, "RPBE": 0.95, "ωB97M-V": 0.85}, {"member": "NMe₂", "note": "[Al with 2 NMe₂] + HNMe₂ → [Al with 3 NMe₂] + HF. It starts from a rebuilt surface, 0.97 eV below the prepared one in r²SCAN+rVV10, in which the Al atom has moved 5.5 Å and has 3 F and 3 O as neighbours. NMe₂ is dimethylamide. By a learned potential, the surface with 3 NMe₂ on its Al atom and 3 F fewer is metastable by about 0.3 eV. Its own record lists a doubt.", "r²SCAN+rVV10": 1.66, "HSE06-D3(BJ)": 1.55, "rev-vdW-DF2": 1.59, "RPBE": 2.33, "ωB97M-V": 1.5}, {"member": "OCH₃", "note": "[Al with 2 OCH₃] + CH₃OH → [Al with 3 OCH₃] + HF. It starts from a rebuilt surface, 0.97 eV below the prepared one in r²SCAN+rVV10, in which the Al atom has moved 5.5 Å and has 3 F and 3 O as neighbours. Its own record lists a doubt.", "r²SCAN+rVV10": 0.11, "HSE06-D3(BJ)": 0.03, "rev-vdW-DF2": 0.07, "RPBE": 0.36, "ωB97M-V": 0.04}, {"member": "OH", "note": "[Al with 2 OH] + H₂O → [Al with 3 OH] + HF. It starts from a rebuilt surface, 0.97 eV below the prepared one in r²SCAN+rVV10, in which the Al atom has moved 5.5 Å and has 3 F and 3 O as neighbours. By a learned potential, the surface with 3 OH on its Al atom and 3 F fewer is metastable by about 0.2 eV. Its own record lists a doubt.", "r²SCAN+rVV10": 0.22, "HSE06-D3(BJ)": 0.16, "rev-vdW-DF2": 0.19, "RPBE": 0.28, "ωB97M-V": 0.18}, {"member": "OiPr", "note": "[Al with 2 OiPr] + iPrOH → [Al with 3 OiPr] + HF. It starts from a rebuilt surface, 0.97 eV below the prepared one in r²SCAN+rVV10, in which the Al atom has moved 5.5 Å and has 3 F and 3 O as neighbours. OiPr is isopropoxide. Its own record lists a doubt.", "r²SCAN+rVV10": 0.14, "HSE06-D3(BJ)": 0.04, "rev-vdW-DF2": 0.13, "RPBE": 0.89, "ωB97M-V": 0.01}, {"member": "SCH₃", "note": "[Al with 2 SCH₃] + CH₃SH → [Al with 3 SCH₃] + HF. It starts from a rebuilt surface, 0.97 eV below the prepared one in r²SCAN+rVV10, in which the Al atom has moved 5.5 Å and has 3 F and 3 O as neighbours. With 3 SCH₃, 1 of the surface's own F has gone to a new site, and that state's energy includes this, on which the methods can differ much. Its own record lists a doubt.", "r²SCAN+rVV10": 0.83, "HSE06-D3(BJ)": 0.5, "rev-vdW-DF2": 0.68, "RPBE": 0.77, "ωB97M-V": 0.79}, {"member": "acac", "note": "[Al with 2 acac] + Hacac → [Al with 3 acac] + HF. It starts from a rebuilt surface, 0.97 eV below the prepared one in r²SCAN+rVV10, in which the Al atom has moved 5.5 Å and has 3 F and 3 O as neighbours. With 3 acac, 1 of the surface's own F has gone to a new site, and that state's energy includes this, on which the methods can differ much. acac is acetylacetonate. By a learned potential, the surface with 3 acac on its Al atom and 3 F fewer is metastable by about 0.5 eV. Its own record lists a doubt.", "r²SCAN+rVV10": 0.17, "HSE06-D3(BJ)": 0.16, "rev-vdW-DF2": 0.29, "RPBE": 1.71, "ωB97M-V": -0.07}, {"member": "acnac", "note": "[Al with 2 acnac] + Hacnac → [Al with 3 acnac] + HF. It starts from a rebuilt surface, 0.97 eV below the prepared one in r²SCAN+rVV10, in which the Al atom has moved 5.5 Å and has 3 F and 3 O as neighbours. With 2 acnac, 1 of the surface's own F has gone to a new site, and that state's energy includes this, on which the methods can differ much. With 3 acnac, 1 of the surface's own F has gone to a new site, and that state's energy includes this, on which the methods can differ much. acnac is 4-iminopent-2-en-2-olate. By a learned potential, the surface with 3 acnac on its Al atom and 3 F fewer is metastable by about 0.5 eV. Its own record lists a doubt.", "r²SCAN+rVV10": 0.15, "HSE06-D3(BJ)": 0.13, "rev-vdW-DF2": 0.27, "RPBE": 2.05, "ωB97M-V": -0.13}, {"member": "dmae", "note": "[Al with 2 dmae] + Hdmae → [Al with 3 dmae] + HF. It starts from a rebuilt surface, 0.97 eV below the prepared one in r²SCAN+rVV10, in which the Al atom has moved 5.5 Å and has 3 F and 3 O as neighbours. With 3 dmae, 1 of the surface's own F has gone to a new site, and that state's energy includes this, on which the methods can differ much. dmae is 2-dimethylaminoethoxide. Its own record lists a doubt.", "r²SCAN+rVV10": -0.03, "HSE06-D3(BJ)": -0.03, "rev-vdW-DF2": 0.12, "RPBE": 1.58, "ωB97M-V": -0.19}, {"member": "hfac", "note": "[Al with 2 hfac] + Hhfac → [Al with 3 hfac] + HF. It starts from a rebuilt surface, 0.97 eV below the prepared one in r²SCAN+rVV10, in which the Al atom has moved 5.5 Å and has 3 F and 3 O as neighbours. With 3 hfac, 1 of the surface's own F has gone to a new site, and that state's energy includes this, on which the methods can differ much. hfac is hexafluoroacetylacetonate. By a learned potential, the surface with 2 hfac on its Al atom and 2 F fewer is metastable by about 0.5 eV. Its own record lists a doubt.", "r²SCAN+rVV10": 0.15, "ωB97M-V": 0.1}]}, {"quantity": "the energy for the atom to leave with its ligands, in eV", "methods_and_checks": ["A model of a step in thermal atomic layer etching. Materials and reagents are varied systematically, so this pair needn't be a known or workable etch. Each value is the energy of its equation's right side less the left, so a large positive one is a very unfavourable step. What isn't in square brackets is a gas. Each gas is the one written molecule, though some would condense or form dimers, as those of Al and Ga do strongly. Plane-wave PAW DFT, with no zero-point terms. Learned potentials proposed the structures, r²SCAN+rVV10 converged them, and any other method is a single point on those. RPBE has no dispersion term, so can put a state that dispersion binds, as it does a large adsorbed molecule, far too high. This sort missed our check against the temperatures at which chlorosilanes and TiCl₄ begin to etch fluoride powders, which tests only an order. Over 17 cases, the energy of an atom's whole removal from one flat face in r²SCAN+rVV10 put 28 of 38 like pairs (74%) in the measured order, where the mark was 75% and chance gives 50%. Those cases rest on seven slabs, and no other ligand or sort of surface was tested. With two or more ligands on the atom, one search alone can miss a far lower form. "], "members": [{"member": "Br", "note": "[Al with 3 Br] → [vacancy] + AlBr₃. It starts from a rebuilt surface, 0.97 eV below the prepared one in r²SCAN+rVV10, in which the Al atom has moved 5.5 Å and has 3 F and 3 O as neighbours. With 3 Br, 1 of the surface's own F has gone to a new site, and that state's energy includes this, on which the methods can differ much. With 3 Br, a ligand is mainly bonded to a neighbouring Al atom. By a learned potential, the surface with 3 Br on its Al atom and 3 F fewer is metastable by about 0.3 eV. Its own record lists a doubt.", "r²SCAN+rVV10": 3.74, "HSE06-D3(BJ)": 4.04, "rev-vdW-DF2": 3.37, "RPBE": 2.11, "ωB97M-V": 3.72}, {"member": "CF₃COO", "note": "[Al with 3 CF₃COO] → [vacancy] + Al(CF₃COO)₃. It starts from a rebuilt surface, 0.97 eV below the prepared one in r²SCAN+rVV10, in which the Al atom has moved 5.5 Å and has 3 F and 3 O as neighbours. Its own record lists a doubt.", "r²SCAN+rVV10": 5.31, "HSE06-D3(BJ)": 5.17, "rev-vdW-DF2": 4.64, "RPBE": 2.48, "ωB97M-V": 5.3}, {"member": "CH₃", "note": "[Al with 3 CH₃] → [vacancy] + Al(CH₃)₃. It starts from a rebuilt surface, 0.97 eV below the prepared one in r²SCAN+rVV10, in which the Al atom has moved 5.5 Å and has 3 F and 3 O as neighbours. With 3 CH₃, the Al atom has moved 2.1 Å from its place in the rebuilt surface. By a learned potential, the surface with 3 CH₃ on its Al atom and 3 F fewer is metastable by about 1.8 eV. Its own record lists a doubt.", "r²SCAN+rVV10": 2.74, "HSE06-D3(BJ)": 2.83, "rev-vdW-DF2": 2.45, "RPBE": 1.41, "ωB97M-V": 2.64}, {"member": "CH₃COO", "note": "[Al with 3 CH₃COO] → [vacancy] + Al(CH₃COO)₃. It starts from a rebuilt surface, 0.97 eV below the prepared one in r²SCAN+rVV10, in which the Al atom has moved 5.5 Å and has 3 F and 3 O as neighbours. With 3 CH₃COO, 1 of the surface's own F has gone to a new site, and that state's energy includes this, on which the methods can differ much. Its own record lists a doubt.", "r²SCAN+rVV10": 5.58, "HSE06-D3(BJ)": 5.6, "rev-vdW-DF2": 5.0, "RPBE": 2.95, "ωB97M-V": 5.59}, {"member": "Cl", "note": "[Al with 3 Cl] → [vacancy] + AlCl₃. It starts from a rebuilt surface, 0.97 eV below the prepared one in r²SCAN+rVV10, in which the Al atom has moved 5.5 Å and has 3 F and 3 O as neighbours. With 3 Cl, 1 of the surface's own F has gone to a new site, and that state's energy includes this, on which the methods can differ much. By a learned potential, the surface with 3 Cl on its Al atom and 3 F fewer is metastable by about 0.3 eV. Its own record lists a doubt.", "r²SCAN+rVV10": 3.82, "HSE06-D3(BJ)": 4.0, "rev-vdW-DF2": 3.45, "RPBE": 2.26, "ωB97M-V": 3.77}, {"member": "C₂H₅", "note": "[Al with 3 C₂H₅] → [vacancy] + Al(C₂H₅)₃. It starts from a rebuilt surface, 0.97 eV below the prepared one in r²SCAN+rVV10, in which the Al atom has moved 5.5 Å and has 3 F and 3 O as neighbours. With 3 C₂H₅, the Al atom has moved 2.2 Å from its place in the rebuilt surface. By a learned potential, the surface with 3 C₂H₅ on its Al atom and 3 F fewer is metastable by about 1.8 eV. Its own record lists a doubt.", "r²SCAN+rVV10": 2.95, "HSE06-D3(BJ)": 3.08, "rev-vdW-DF2": 2.61, "RPBE": 1.04, "ωB97M-V": 2.9}, {"member": "H", "note": "One of its states wasn't found as a sound minimum, though it may have one."}, {"member": "HCOO", "note": "[Al with 3 HCOO] → [vacancy] + Al(HCOO)₃. It starts from a rebuilt surface, 0.97 eV below the prepared one in r²SCAN+rVV10, in which the Al atom has moved 5.5 Å and has 3 F and 3 O as neighbours. Its own record lists a doubt.", "r²SCAN+rVV10": 5.19, "HSE06-D3(BJ)": 5.12, "rev-vdW-DF2": 4.59, "RPBE": 2.78, "ωB97M-V": 5.17}, {"member": "I", "note": "[Al with 3 I] → [vacancy] + AlI₃. It starts from a rebuilt surface, 0.97 eV below the prepared one in r²SCAN+rVV10, in which the Al atom has moved 5.5 Å and has 3 F and 3 O as neighbours. With 3 I, 1 of the surface's own F has gone to a new site, and that state's energy includes this, on which the methods can differ much. With 3 I, a ligand is mainly bonded to a neighbouring Al atom. By a learned potential, the surface with 3 I on its Al atom and 3 F fewer is metastable by about 0.4 eV. Its own record lists a doubt.", "r²SCAN+rVV10": 3.58, "HSE06-D3(BJ)": 4.03, "rev-vdW-DF2": 3.25, "RPBE": 1.85, "ωB97M-V": 3.63}, {"member": "Me₂amd", "note": "[Al with 3 Me₂amd] → [vacancy] + Al(Me₂amd)₃. It starts from a rebuilt surface, 0.97 eV below the prepared one in r²SCAN+rVV10, in which the Al atom has moved 5.5 Å and has 3 F and 3 O as neighbours. By a learned potential, the surface with 3 Me₂amd on its Al atom and 3 F fewer is metastable by about 0.5 eV. Its own record lists a doubt.", "r²SCAN+rVV10": 5.41, "HSE06-D3(BJ)": 5.46, "rev-vdW-DF2": 4.73, "RPBE": 1.14, "ωB97M-V": 5.64}, {"member": "NH₂", "note": "[Al with 3 NH₂] → [vacancy] + Al(NH₂)₃. It starts from a rebuilt surface, 0.97 eV below the prepared one in r²SCAN+rVV10, in which the Al atom has moved 5.5 Å and has 3 F and 3 O as neighbours. Its own record lists a doubt.", "r²SCAN+rVV10": 6.14, "HSE06-D3(BJ)": 6.23, "rev-vdW-DF2": 5.67, "RPBE": 4.39, "ωB97M-V": 6.04}, {"member": "NMe₂", "note": "[Al with 3 NMe₂] → [vacancy] + Al(NMe₂)₃. It starts from a rebuilt surface, 0.97 eV below the prepared one in r²SCAN+rVV10, in which the Al atom has moved 5.5 Å and has 3 F and 3 O as neighbours. By a learned potential, the surface with 3 NMe₂ on its Al atom and 3 F fewer is metastable by about 0.3 eV. Its own record lists a doubt.", "r²SCAN+rVV10": 5.51, "HSE06-D3(BJ)": 5.59, "rev-vdW-DF2": 4.96, "RPBE": 2.49, "ωB97M-V": 5.64}, {"member": "OCH₃", "note": "[Al with 3 OCH₃] → [vacancy] + Al(OCH₃)₃. It starts from a rebuilt surface, 0.97 eV below the prepared one in r²SCAN+rVV10, in which the Al atom has moved 5.5 Å and has 3 F and 3 O as neighbours. Its own record lists a doubt.", "r²SCAN+rVV10": 6.34, "HSE06-D3(BJ)": 6.33, "rev-vdW-DF2": 5.79, "RPBE": 4.07, "ωB97M-V": 6.32}, {"member": "OH", "note": "[Al with 3 OH] → [vacancy] + Al(OH)₃. It starts from a rebuilt surface, 0.97 eV below the prepared one in r²SCAN+rVV10, in which the Al atom has moved 5.5 Å and has 3 F and 3 O as neighbours. By a learned potential, the surface with 3 OH on its Al atom and 3 F fewer is metastable by about 0.2 eV. Its own record lists a doubt.", "r²SCAN+rVV10": 5.81, "HSE06-D3(BJ)": 5.75, "rev-vdW-DF2": 5.25, "RPBE": 4.0, "ωB97M-V": 5.7}, {"member": "OiPr", "note": "[Al with 3 OiPr] → [vacancy] + Al(OiPr)₃. It starts from a rebuilt surface, 0.97 eV below the prepared one in r²SCAN+rVV10, in which the Al atom has moved 5.5 Å and has 3 F and 3 O as neighbours. Its own record lists a doubt.", "r²SCAN+rVV10": 6.8, "HSE06-D3(BJ)": 6.83, "rev-vdW-DF2": 6.13, "RPBE": 3.47, "ωB97M-V": 6.87}, {"member": "SCH₃", "note": "[Al with 3 SCH₃] → [vacancy] + Al(SCH₃)₃. It starts from a rebuilt surface, 0.97 eV below the prepared one in r²SCAN+rVV10, in which the Al atom has moved 5.5 Å and has 3 F and 3 O as neighbours. With 3 SCH₃, 1 of the surface's own F has gone to a new site, and that state's energy includes this, on which the methods can differ much. Its own record lists a doubt.", "r²SCAN+rVV10": 5.23, "HSE06-D3(BJ)": 5.6, "rev-vdW-DF2": 4.83, "RPBE": 3.08, "ωB97M-V": 5.2}, {"member": "acac", "note": "[Al with 3 acac] → [vacancy] + Al(acac)₃. It starts from a rebuilt surface, 0.97 eV below the prepared one in r²SCAN+rVV10, in which the Al atom has moved 5.5 Å and has 3 F and 3 O as neighbours. With 3 acac, 1 of the surface's own F has gone to a new site, and that state's energy includes this, on which the methods can differ much. By a learned potential, the surface with 3 acac on its Al atom and 3 F fewer is metastable by about 0.5 eV. Its own record lists a doubt.", "r²SCAN+rVV10": 5.01, "HSE06-D3(BJ)": 5.09, "rev-vdW-DF2": 4.37, "RPBE": 0.85, "ωB97M-V": 5.22}, {"member": "acnac", "note": "[Al with 3 acnac] → [vacancy] + Al(acnac)₃. It starts from a rebuilt surface, 0.97 eV below the prepared one in r²SCAN+rVV10, in which the Al atom has moved 5.5 Å and has 3 F and 3 O as neighbours. With 3 acnac, 1 of the surface's own F has gone to a new site, and that state's energy includes this, on which the methods can differ much. By a learned potential, the surface with 3 acnac on its Al atom and 3 F fewer is metastable by about 0.5 eV. Its own record lists a doubt.", "r²SCAN+rVV10": 6.02, "HSE06-D3(BJ)": 6.11, "rev-vdW-DF2": 5.36, "RPBE": 1.68, "ωB97M-V": 6.3}, {"member": "dmae", "note": "[Al with 3 dmae] → [vacancy] + Al(dmae)₃. It starts from a rebuilt surface, 0.97 eV below the prepared one in r²SCAN+rVV10, in which the Al atom has moved 5.5 Å and has 3 F and 3 O as neighbours. With 3 dmae, 1 of the surface's own F has gone to a new site, and that state's energy includes this, on which the methods can differ much. Its own record lists a doubt.", "r²SCAN+rVV10": 6.97, "HSE06-D3(BJ)": 6.98, "rev-vdW-DF2": 6.12, "RPBE": 2.28, "ωB97M-V": 7.18}, {"member": "hfac", "note": "[Al with 3 hfac] → [vacancy] + Al(hfac)₃. It starts from a rebuilt surface, 0.97 eV below the prepared one in r²SCAN+rVV10, in which the Al atom has moved 5.5 Å and has 3 F and 3 O as neighbours. With 3 hfac, 1 of the surface's own F has gone to a new site, and that state's energy includes this, on which the methods can differ much. Its own record lists a doubt.", "r²SCAN+rVV10": 3.72, "HSE06-D3(BJ)": 3.04, "rev-vdW-DF2": 2.72, "ωB97M-V": 3.74}]}, {"quantity": "the energy of the whole removal from this site, in eV", "methods_and_checks": ["A model of a step in thermal atomic layer etching. Materials and reagents are varied systematically, so this pair needn't be a known or workable etch. Each value is the energy of its equation's right side less the left, so a large positive one is a very unfavourable step. What isn't in square brackets is a gas. Each gas is the one written molecule, though some would condense or form dimers, as those of Al and Ga do strongly. Plane-wave PAW DFT, with no zero-point terms. Learned potentials proposed the structures, r²SCAN+rVV10 converged them, and any other method is a single point on those. RPBE has no dispersion term, so can put a state that dispersion binds, as it does a large adsorbed molecule, far too high. This sort missed our check against the temperatures at which chlorosilanes and TiCl₄ begin to etch fluoride powders, which tests only an order. Over 17 cases, the energy of an atom's whole removal from one flat face in r²SCAN+rVV10 put 28 of 38 like pairs (74%) in the measured order, where the mark was 75% and chance gives 50%. Those cases rest on seven slabs, and no other ligand or sort of surface was tested. With two or more ligands on the atom, one search alone can miss a far lower form. "], "members": [{"member": "Br", "note": "[surface] + 3 HBr → [vacancy] + AlBr₃ + 3 HF. It starts from a rebuilt surface, 0.97 eV below the prepared one in r²SCAN+rVV10, in which the Al atom has moved 5.5 Å and has 3 F and 3 O as neighbours. Its own record lists a doubt.", "r²SCAN+rVV10": 5.12, "HSE06-D3(BJ)": 4.68, "rev-vdW-DF2": 4.62, "RPBE": 3.45, "ωB97M-V": 4.96}, {"member": "CF₃COO", "note": "[surface] + 3 CF₃COOH → [vacancy] + Al(CF₃COO)₃ + 3 HF. It starts from a rebuilt surface, 0.97 eV below the prepared one in r²SCAN+rVV10, in which the Al atom has moved 5.5 Å and has 3 F and 3 O as neighbours. Its own record lists a doubt.", "r²SCAN+rVV10": 4.38, "HSE06-D3(BJ)": 4.25, "rev-vdW-DF2": 4.01, "RPBE": 3.34, "ωB97M-V": 4.26}, {"member": "CH₃", "note": "[surface] + 3 CH₄ → [vacancy] + Al(CH₃)₃ + 3 HF. It starts from a rebuilt surface, 0.97 eV below the prepared one in r²SCAN+rVV10, in which the Al atom has moved 5.5 Å and has 3 F and 3 O as neighbours. Its own record lists a doubt.", "r²SCAN+rVV10": 10.43, "HSE06-D3(BJ)": 9.86, "rev-vdW-DF2": 9.62, "RPBE": 8.47, "ωB97M-V": 10.09}, {"member": "CH₃COO", "note": "[surface] + 3 CH₃COOH → [vacancy] + Al(CH₃COO)₃ + 3 HF. It starts from a rebuilt surface, 0.97 eV below the prepared one in r²SCAN+rVV10, in which the Al atom has moved 5.5 Å and has 3 F and 3 O as neighbours. Its own record lists a doubt.", "r²SCAN+rVV10": 4.01, "HSE06-D3(BJ)": 3.88, "rev-vdW-DF2": 3.66, "RPBE": 3.03, "ωB97M-V": 3.88}, {"member": "Cl", "note": "[surface] + 3 HCl → [vacancy] + AlCl₃ + 3 HF. It starts from a rebuilt surface, 0.97 eV below the prepared one in r²SCAN+rVV10, in which the Al atom has moved 5.5 Å and has 3 F and 3 O as neighbours. Its own record lists a doubt.", "r²SCAN+rVV10": 5.13, "HSE06-D3(BJ)": 4.75, "rev-vdW-DF2": 4.61, "RPBE": 3.48, "ωB97M-V": 4.96}, {"member": "C₂H₅", "note": "[surface] + 3 C₂H₆ → [vacancy] + Al(C₂H₅)₃ + 3 HF. It starts from a rebuilt surface, 0.97 eV below the prepared one in r²SCAN+rVV10, in which the Al atom has moved 5.5 Å and has 3 F and 3 O as neighbours. Its own record lists a doubt.", "r²SCAN+rVV10": 10.72, "HSE06-D3(BJ)": 10.16, "rev-vdW-DF2": 9.88, "RPBE": 8.85, "ωB97M-V": 10.38}, {"member": "H", "note": "[surface] + 3 H₂ → [vacancy] + AlH₃ + 3 HF. It starts from a rebuilt surface, 0.97 eV below the prepared one in r²SCAN+rVV10, in which the Al atom has moved 5.5 Å and has 3 F and 3 O as neighbours. Its own record lists a doubt.", "r²SCAN+rVV10": 9.8, "HSE06-D3(BJ)": 9.1, "rev-vdW-DF2": 9.0, "RPBE": 7.66, "ωB97M-V": 9.35}, {"member": "HCOO", "note": "[surface] + 3 HCOOH → [vacancy] + Al(HCOO)₃ + 3 HF. It starts from a rebuilt surface, 0.97 eV below the prepared one in r²SCAN+rVV10, in which the Al atom has moved 5.5 Å and has 3 F and 3 O as neighbours. Its own record lists a doubt.", "r²SCAN+rVV10": 4.25, "HSE06-D3(BJ)": 4.13, "rev-vdW-DF2": 3.9, "RPBE": 3.24, "ωB97M-V": 4.12}, {"member": "I", "note": "[surface] + 3 HI → [vacancy] + AlI₃ + 3 HF. It starts from a rebuilt surface, 0.97 eV below the prepared one in r²SCAN+rVV10, in which the Al atom has moved 5.5 Å and has 3 F and 3 O as neighbours. Its own record lists a doubt.", "r²SCAN+rVV10": 5.41, "HSE06-D3(BJ)": 4.85, "rev-vdW-DF2": 4.9, "RPBE": 3.69, "ωB97M-V": 5.27}, {"member": "Me₂amd", "note": "[surface] + 3 H(Me₂amd) → [vacancy] + Al(Me₂amd)₃ + 3 HF. It starts from a rebuilt surface, 0.97 eV below the prepared one in r²SCAN+rVV10, in which the Al atom has moved 5.5 Å and has 3 F and 3 O as neighbours. Its own record lists a doubt.", "r²SCAN+rVV10": 5.39, "HSE06-D3(BJ)": 5.02, "rev-vdW-DF2": 4.81, "RPBE": 4.41, "ωB97M-V": 5.24}, {"member": "NH₂", "note": "[surface] + 3 NH₃ → [vacancy] + Al(NH₂)₃ + 3 HF. It starts from a rebuilt surface, 0.97 eV below the prepared one in r²SCAN+rVV10, in which the Al atom has moved 5.5 Å and has 3 F and 3 O as neighbours. Its own record lists a doubt.", "r²SCAN+rVV10": 7.51, "HSE06-D3(BJ)": 7.15, "rev-vdW-DF2": 6.84, "RPBE": 5.87, "ωB97M-V": 7.23}, {"member": "NMe₂", "note": "[surface] + 3 HNMe₂ → [vacancy] + Al(NMe₂)₃ + 3 HF. It starts from a rebuilt surface, 0.97 eV below the prepared one in r²SCAN+rVV10, in which the Al atom has moved 5.5 Å and has 3 F and 3 O as neighbours. Its own record lists a doubt.", "r²SCAN+rVV10": 7.63, "HSE06-D3(BJ)": 7.27, "rev-vdW-DF2": 6.91, "RPBE": 6.25, "ωB97M-V": 7.38}, {"member": "OCH₃", "note": "[surface] + 3 CH₃OH → [vacancy] + Al(OCH₃)₃ + 3 HF. It starts from a rebuilt surface, 0.97 eV below the prepared one in r²SCAN+rVV10, in which the Al atom has moved 5.5 Å and has 3 F and 3 O as neighbours. Its own record lists a doubt.", "r²SCAN+rVV10": 6.01, "HSE06-D3(BJ)": 5.76, "rev-vdW-DF2": 5.37, "RPBE": 4.53, "ωB97M-V": 5.8}, {"member": "OH", "note": "[surface] + 3 H₂O → [vacancy] + Al(OH)₃ + 3 HF. It starts from a rebuilt surface, 0.97 eV below the prepared one in r²SCAN+rVV10, in which the Al atom has moved 5.5 Å and has 3 F and 3 O as neighbours. Its own record lists a doubt.", "r²SCAN+rVV10": 5.91, "HSE06-D3(BJ)": 5.67, "rev-vdW-DF2": 5.3, "RPBE": 4.33, "ωB97M-V": 5.7}, {"member": "OiPr", "note": "[surface] + 3 iPrOH → [vacancy] + Al(OiPr)₃ + 3 HF. It starts from a rebuilt surface, 0.97 eV below the prepared one in r²SCAN+rVV10, in which the Al atom has moved 5.5 Å and has 3 F and 3 O as neighbours. Its own record lists a doubt.", "r²SCAN+rVV10": 5.95, "HSE06-D3(BJ)": 5.67, "rev-vdW-DF2": 5.31, "RPBE": 4.62, "ωB97M-V": 5.71}, {"member": "SCH₃", "note": "[surface] + 3 CH₃SH → [vacancy] + Al(SCH₃)₃ + 3 HF. It starts from a rebuilt surface, 0.97 eV below the prepared one in r²SCAN+rVV10, in which the Al atom has moved 5.5 Å and has 3 F and 3 O as neighbours. Its own record lists a doubt.", "r²SCAN+rVV10": 6.72, "HSE06-D3(BJ)": 6.24, "rev-vdW-DF2": 6.1, "RPBE": 5.09, "ωB97M-V": 6.59}, {"member": "acac", "note": "[surface] + 3 Hacac → [vacancy] + Al(acac)₃ + 3 HF. It starts from a rebuilt surface, 0.97 eV below the prepared one in r²SCAN+rVV10, in which the Al atom has moved 5.5 Å and has 3 F and 3 O as neighbours. Its own record lists a doubt.", "r²SCAN+rVV10": 3.24, "HSE06-D3(BJ)": 3.12, "rev-vdW-DF2": 2.99, "RPBE": 2.65, "ωB97M-V": 2.96}, {"member": "acnac", "note": "[surface] + 3 Hacnac → [vacancy] + Al(acnac)₃ + 3 HF. It starts from a rebuilt surface, 0.97 eV below the prepared one in r²SCAN+rVV10, in which the Al atom has moved 5.5 Å and has 3 F and 3 O as neighbours. Its own record lists a doubt.", "r²SCAN+rVV10": 4.03, "HSE06-D3(BJ)": 3.84, "rev-vdW-DF2": 3.69, "RPBE": 3.43, "ωB97M-V": 3.8}, {"member": "dmae", "note": "[surface] + 3 Hdmae → [vacancy] + Al(dmae)₃ + 3 HF. It starts from a rebuilt surface, 0.97 eV below the prepared one in r²SCAN+rVV10, in which the Al atom has moved 5.5 Å and has 3 F and 3 O as neighbours. Its own record lists a doubt.", "r²SCAN+rVV10": 4.22, "HSE06-D3(BJ)": 4.09, "rev-vdW-DF2": 3.8, "RPBE": 3.81, "ωB97M-V": 4.0}, {"member": "hfac", "note": "[surface] + 3 Hhfac → [vacancy] + Al(hfac)₃ + 3 HF. It starts from a rebuilt surface, 0.97 eV below the prepared one in r²SCAN+rVV10, in which the Al atom has moved 5.5 Å and has 3 F and 3 O as neighbours. Its own record lists a doubt.", "r²SCAN+rVV10": 2.9, "HSE06-D3(BJ)": 2.82, "rev-vdW-DF2": 2.67, "RPBE": 2.4, "ωB97M-V": 2.71}], "agreement": {"margin": 0.03, "all methods but RPBE": {"on_each_member's_sign": {"agree": 20, "disagree": 0}, "on_each_pair's_order": {"agree": 185, "disagree": 1, "too_close_to_tell": 4}}, "all methods": {"on_each_member's_sign": {"agree": 20, "disagree": 0}, "on_each_pair's_order": {"agree": 176, "disagree": 11, "too_close_to_tell": 3}}, "HSE06-D3(BJ) against r²SCAN+rVV10": {"on_each_member's_sign": {"agree": 20, "disagree": 0}, "on_each_pair's_order": {"agree": 185, "disagree": 0, "too_close_to_tell": 5}, "mean_difference": -0.323, "mean_absolute_difference_as_percent_of_the_mean_size": 5.4, "mean_absolute_difference_in_changes_between_members_as_percent_of_their_mean_size": 8.5}, "rev-vdW-DF2 against r²SCAN+rVV10": {"on_each_member's_sign": {"agree": 20, "disagree": 0}, "on_each_pair's_order": {"agree": 185, "disagree": 0, "too_close_to_tell": 5}, "mean_difference": -0.539, "mean_absolute_difference_as_percent_of_the_mean_size": 9.1, "mean_absolute_difference_in_changes_between_members_as_percent_of_their_mean_size": 8.6}, "ωB97M-V against r²SCAN+rVV10": {"on_each_member's_sign": {"agree": 20, "disagree": 0}, "on_each_pair's_order": {"agree": 185, "disagree": 0, "too_close_to_tell": 5}, "mean_difference": -0.219, "mean_absolute_difference_as_percent_of_the_mean_size": 3.7, "mean_absolute_difference_in_changes_between_members_as_percent_of_their_mean_size": 3.8}, "RPBE against r²SCAN+rVV10": {"on_each_member's_sign": {"agree": 20, "disagree": 0}, "on_each_pair's_order": {"agree": 177, "disagree": 8, "too_close_to_tell": 5}, "mean_difference": -1.31, "mean_absolute_difference_as_percent_of_the_mean_size": 22.0, "mean_absolute_difference_in_changes_between_members_as_percent_of_their_mean_size": 23.6}}}]}